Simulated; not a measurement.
{"formula": "FeAsTe", "space_group": "P2_1", "property": "Mössbauer parameters", "of": {"nucleus": "57Fe"}, "method": {"name": "r²SCAN", "program": "dft", "known_error": "In our tests its isomer shifts missed 37 measured ones by 0.07 mm/s on average, and its splittings were typically a quarter off, but far more in FeSi, FeP and FeSe and where d orbitals are nearly degenerate."}, "notes": ["The parameters are for atoms at rest. Velocities are for the γ ray of 14.41 keV. The splitting has the sign of eQVzz, for the excited level's tabulated quadrupole moment Q of +160 mb (Stone, IAEA, INDC(NDS)-0833, 2021). A site's number counts its element's sites in the structure's order.", "The isomer shift is against α-iron, at room temperature, from the density at the nucleus by a straight line that is fitted to the measured shifts of 37 sites.", "Spin–orbit coupling is left out, which can move the gradients at and beside Te. In our tests it moved some heavy elements' by next to nothing, and Bi's in Bi₂Se₃ by over half.", "Where the asymmetry is near 1, the signs and Vzz's axis say little."], "caution": "The crystal's structure or ground state is in some doubt; see the notes after the results.", "structure": {"cell": {"a": 6.184, "b": 6.108, "c": 6.241, "beta": 113.7}, "sites": [["Fe", "2a", 0.2188, 0, 0.4703], ["Fe", "2a", 0.2324, 0.5022, 0.953], ["As", "2a", 0.1463, 0.6516, 0.5842], ["As", "2a", 0.3545, 0.1451, 0.871], ["Te", "2a", 0.1577, 0.871, 0.0768], ["Te", "2a", 0.3511, 0.3747, 0.3798]], "relaxed_in": "r²SCAN", "starting_structure": "a calculated one from the Alexandria database"}, "values": {"sites": {"Fe1": {"isomer_shift_mm_per_s": 0.32, "quadrupole_splitting_mm_per_s": -0.8, "Vzz_1e21_V_per_m2": -4.25, "asymmetry": 0.9, "Vzz_axis": "along its bonds to As and Te"}, "Fe2": {"isomer_shift_mm_per_s": 0.34, "quadrupole_splitting_mm_per_s": -0.86, "Vzz_1e21_V_per_m2": -4.66, "asymmetry": 0.82, "Vzz_axis": "along its bonds to As and Te"}}, "mean_isomer_shift_mm_per_s": 0.33}, "ground_state": {"method": "r²SCAN", "program": "dft", "energy_above_hull_meV_per_atom": 78, "magnetic_order": "none"}, "notes_on_the_results": {"notes": ["By Löwdin's projections, Fe1's d orbitals hold 7.10 electrons, and dxy + dx²−y² − (dxz + dyz)/2 − dz² is −0.15, with z along the axis of Vzz; Fe2's d orbitals hold 7.10 electrons, and dxy + dx²−y² − (dxz + dyz)/2 − dz² is −0.16, with z along the axis of Vzz. These counts move charge from anions to cations, so they compare only between sites with like neighbours, and to about 0.03 electron. A positive imbalance makes Vzz more positive, but uneven p orbitals, which aren't counted, often outweigh it.", "The remaining notes are on the crystal's structure and ground state.", "The crystal lies 78 meV per atom above another structure of this formula, one from the Materials Project in space group P2_1/c.", "Without spin–orbit coupling, a narrow gap in r²SCAN of a compound of Sb, Te, Hg or Tl can be too wide as well as too narrow."]}, "run_times": {"this_property": ["r²SCAN single point with electric field gradients (12 atoms, 180 k-points): 61 s on 4 vCPUs (AMD EPYC).", "r²SCAN single point (12 atoms, 180 k-points): 77 s on 4 vCPUs (AMD EPYC).", "Together these used 9.2 vCPU-minutes."]}}